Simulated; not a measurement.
{"formula": "SrRuO3", "space_group": "C2/c", "property": "phonon spectrum", "method": {"name": "harmonic phonons by finite displacements in r²SCAN", "program": "Our DFT code for the forces and phonopy 4.13 for the interpolation, with our own scripts for the force constants and sums", "known_error": "In our tests of r²SCAN, 11 of 136 crystals with a measured structure had an imaginary mode, and in 7 crystals whose lowest mode was at 20i to 73i cm⁻¹, VASP's lay within 9 cm⁻¹ of it."}, "notes": ["The force constants are from frozen waves at 6 distinct wavevectors, on a superlattice that is at least 10 Å across. The softest waves were calculated again with more k-points.", "The electrons are smeared by 0.15 eV, which weakens any anomaly that comes from the Fermi surface.", "The zone's boundary is listed only where a wave doubles the cell.", "The forces are those of its calculated ferrimagnetic order at 0 K.", "The k-points can move a metal's low modes far: in our tests a denser mesh raised one by half in one metal, and made a large imaginary one real in another.", "The spectrum is that of this magnetic state, and weak moments that the real metal lacks could hide an instability.", "The dispersion's lines are in the reciprocal axes of the conventional cell, and run from Γ up to the wave that doubles the primitive cell. A point with * is interpolated, which is least sure for the lowest branches, and can make a real mode imaginary.", "A negative frequency is an imaginary one.", "Wavevectors q are in the reciprocal axes of the conventional cell.", "The remaining notes are on the crystal's structure and ground state.", "Without a U, r²SCAN can turn an insulating oxide or halide with moments into a metal.", "r²SCAN can give a metal moments that are too large, or that the real one lacks, and can choose the wrong order."], "caution": "Some of these results are doubtful; see the notes after them.", "values": {"has_imaginary_modes": true, "most_imaginary_frequency_cm-1": -38, "most_imaginary_at": "q = (1/2, 1/2, 1/2)", "highest_frequency_cm-1": 680, "optical_frequencies_at_gamma_cm-1": [70, 84, 88, 92, 109, 118, 124, 124, 125, 131, 132, 162, 165, 166, 183, 192, 196, 209, 226, 227, 240, 241, 241, 244, 263, 281, 298, 306, 310, 318, 322, 326, 351, 356, 357, 359, 367, 405, 441, 452, 457, 458, 469, 492, 514, 518, 529, 540, 548, 553, 573, 577, 578, 587, 591, 608, 679], "frequencies_at_zone_boundary_cm-1": {"q = (1/2, 1/2, 1/2)": [-38, -17, 32, 57, 89, 91, 104, 107, 108, 117, 127, 129, 131, 135, 145, 148, 154, 164, 167, 180, 221, 223, 227, 238, 243, 245, 252, 256, 273, 275, 316, 316, 330, 331, 341, 346, 368, 371, 384, 385, 427, 428, 444, 446, 453, 462, 507, 514, 516, 521, 537, 537, 554, 566, 569, 577, 599, 599, 610, 618], "q = (0, 0, 1/2)": [-31, -31, 16, 16, 81, 81, 98, 98, 116, 116, 126, 126, 137, 137, 145, 145, 162, 162, 175, 175, 224, 224, 238, 238, 242, 242, 258, 258, 272, 272, 313, 313, 333, 333, 344, 344, 371, 371, 383, 383, 425, 425, 448, 448, 464, 464, 505, 505, 517, 517, 534, 534, 553, 553, 580, 580, 592, 592, 622, 622], "q = (1, 0, 0)": [-27, 24, 55, 71, 85, 87, 99, 102, 122, 125, 128, 134, 136, 152, 154, 166, 177, 183, 185, 190, 201, 215, 226, 235, 240, 245, 248, 262, 281, 293, 304, 309, 319, 320, 331, 340, 353, 356, 360, 367, 402, 439, 455, 459, 465, 470, 482, 510, 514, 515, 532, 552, 558, 558, 576, 586, 587, 595, 649, 671], "q = (1, 0, 1/2)": [-19, -19, 61, 61, 101, 101, 108, 108, 117, 117, 126, 126, 135, 135, 136, 136, 153, 153, 171, 171, 220, 220, 236, 236, 245, 245, 254, 254, 270, 270, 315, 315, 333, 333, 345, 345, 371, 371, 382, 382, 427, 427, 445, 445, 449, 449, 508, 508, 528, 528, 541, 541, 553, 553, 581, 581, 595, 595, 614, 614], "q = (1/2, 1/2, 0)": [44, 62, 62, 66, 72, 88, 89, 103, 108, 117, 123, 123, 140, 147, 156, 162, 167, 183, 186, 196, 201, 226, 232, 235, 240, 245, 253, 259, 286, 288, 306, 310, 314, 314, 333, 345, 355, 356, 361, 367, 404, 442, 451, 458, 459, 472, 489, 506, 522, 524, 530, 552, 560, 570, 574, 579, 580, 591, 639, 671]}, "dispersion_cm-1": {"(ζ, 0, 0)": {"ζ = 0": [0, 0, 0, 70, 84, 88, 92, 109, 118, 124, 124, 125, 131, 132, 162, 165, 166, 183, 192, 196, 209, 226, 227, 240, 241, 241, 244, 263, 281, 298, 306, 310, 318, 322, 326, 351, 356, 357, 359, 367, 405, 441, 452, 457, 458, 469, 492, 514, 518, 529, 540, 548, 553, 573, 577, 578, 587, 591, 608, 679], "ζ = 1/2*": [-26, 40, 68, 72, 80, 88, 92, 100, 109, 114, 124, 134, 135, 137, 163, 165, 176, 182, 188, 193, 205, 221, 230, 234, 241, 244, 245, 264, 281, 298, 301, 310, 318, 324, 328, 345, 355, 356, 363, 363, 405, 443, 453, 456, 460, 470, 488, 511, 514, 525, 534, 550, 557, 563, 576, 585, 586, 591, 624, 680], "ζ = 3/4*": [-29, 43, 52, 70, 86, 89, 98, 102, 116, 119, 125, 136, 137, 142, 161, 166, 179, 182, 184, 191, 202, 217, 229, 233, 241, 245, 247, 263, 281, 294, 303, 309, 318, 322, 331, 342, 354, 356, 360, 366, 403, 440, 454, 457, 466, 468, 484, 511, 512, 518, 534, 551, 558, 559, 576, 586, 587, 594, 639, 676], "ζ = 1": [-27, 24, 55, 71, 85, 87, 99, 102, 122, 125, 128, 134, 136, 152, 154, 166, 177, 183, 185, 190, 201, 215, 226, 235, 240, 245, 248, 262, 281, 293, 304, 309, 319, 320, 331, 340, 353, 356, 360, 367, 402, 439, 455, 459, 465, 470, 482, 510, 514, 515, 532, 552, 558, 558, 576, 586, 587, 595, 649, 671]}, "(0, ζ, 0)": {"ζ = 0": [0, 0, 0, 70, 84, 88, 92, 109, 118, 124, 124, 125, 131, 132, 162, 165, 166, 183, 192, 196, 209, 226, 227, 240, 241, 241, 244, 263, 281, 298, 306, 310, 318, 322, 326, 351, 356, 357, 359, 367, 405, 441, 452, 457, 458, 469, 492, 514, 518, 529, 540, 548, 553, 573, 577, 578, 587, 591, 608, 679], "ζ = 1/2*": [-15, 48, 66, 70, 76, 81, 97, 105, 111, 117, 118, 128, 137, 156, 158, 160, 166, 181, 189, 190, 204, 226, 230, 235, 240, 246, 253, 259, 286, 288, 308, 310, 312, 315, 332, 345, 354, 357, 358, 369, 402, 439, 455, 456, 465, 467, 488, 510, 523, 524, 526, 552, 558, 568, 574, 578, 584, 592, 646, 665], "ζ = 1": [-27, 24, 55, 71, 85, 87, 99, 102, 122, 125, 128, 134, 136, 152, 154, 166, 177, 183, 185, 190, 201, 215, 226, 235, 240, 245, 248, 262, 281, 293, 304, 309, 319, 320, 331, 340, 353, 356, 360, 367, 402, 439, 455, 459, 465, 470, 482, 510, 514, 515, 532, 552, 558, 558, 576, 586, 587, 595, 649, 671]}, "(0, 0, ζ)": {"ζ = 0": [0, 0, 0, 70, 84, 88, 92, 109, 118, 124, 124, 125, 131, 132, 162, 165, 166, 183, 192, 196, 209, 226, 227, 240, 241, 241, 244, 263, 281, 298, 306, 310, 318, 322, 326, 351, 356, 357, 359, 367, 405, 441, 452, 457, 458, 469, 492, 514, 518, 529, 540, 548, 553, 573, 577, 578, 587, 591, 608, 679], "ζ = 1/4*": [25, 39, 45, 58, 66, 72, 88, 93, 119, 119, 121, 131, 133, 142, 151, 153, 153, 175, 183, 186, 217, 224, 235, 239, 244, 246, 250, 257, 279, 288, 303, 314, 327, 329, 332, 347, 362, 363, 374, 377, 412, 440, 444, 458, 460, 468, 500, 510, 511, 528, 536, 539, 563, 564, 568, 576, 588, 596, 607, 659], "ζ = 11/24*": [-33, -23, 10, 24, 76, 84, 92, 104, 116, 116, 126, 126, 136, 137, 144, 146, 162, 163, 175, 176, 221, 228, 238, 239, 240, 244, 256, 258, 271, 274, 312, 314, 333, 333, 342, 345, 371, 371, 383, 383, 423, 428, 446, 451, 463, 465, 504, 506, 513, 521, 532, 536, 553, 555, 578, 581, 590, 595, 616, 628], "ζ = 1/2": [-31, -31, 16, 16, 81, 81, 98, 98, 116, 116, 126, 126, 137, 137, 145, 145, 162, 162, 175, 175, 224, 224, 238, 238, 242, 242, 258, 258, 272, 272, 313, 313, 333, 333, 344, 344, 371, 371, 383, 383, 425, 425, 448, 448, 464, 464, 505, 505, 517, 517, 534, 534, 553, 553, 580, 580, 592, 592, 622, 622]}}, "density_of_states": {"bin_width_cm-1": 40, "percent_of_modes": [2, 4, 8, 11, 6, 7, 8, 6, 8, 5, 3, 7, 4, 7, 8, 3, 1, 0], "percent_imaginary": 1.2}, "mean_frequency_cm-1": null, "zero_point_energy_meV_per_atom": null, "vibrational_entropy_J_per_K_mol_atoms": null, "isochoric_heat_capacity_J_per_K_mol_atoms": null}, "structure": {"cell": {"a": 10.665, "b": 10.001, "c": 5.238, "beta": 94.34}, "sites": [["Sr", "8f", 0.207, 0.1099, 0.294], ["Ru", "4e", 0, 0.4297, 0.25], ["Ru", "4e", 0, 0.7496, 0.25], ["O", "8f", 0.0962, 0.2943, 0.4502], ["O", "8f", 0.0999, 0.418, 0.9301], ["O", "8f", 0.1277, 0.1229, 0.8416]], "relaxed_in": "r²SCAN", "starting_structure": "a calculated one from the Alexandria database"}, "ground_state": {"method": "r²SCAN", "program": "our DFT code", "energy_above_hull_meV_per_atom": 134, "magnetic_order": "ferrimagnetic", "kind_of_order_is_decided_in_this_method": false}, "notes_on_the_results": {"notes": ["There are imaginary modes at 4 of the 6 wavevectors that were calculated. The lowest calculated mode is 38i cm⁻¹ at q = (1/2, 1/2, 1/2). It has 71% of its kinetic energy on Sr and 24% on O. O moves furthest. So in r²SCAN the crystal would distort at 0 K, but that functional can invent such a mode in a magnetic metal. In our test it gave a stable ferromagnet (hcp Co) a mode of about 250i cm⁻¹ in two codes, where PBEsol has a real one at 266 cm⁻¹.", "The sums over the modes don't count as values, since they need every mode to be real. With every imaginary mode, which is 1.2% of all, taken as a real one of the same size, the sums over the zone give a mean frequency of 312 cm⁻¹, a zero-point energy of 58.0 meV per atom, and at 298 K an entropy of 23.3 and a heat capacity of 20.1 J/(K·mol of atoms). The lowest gap in the spectrum runs from 385 to 402 cm⁻¹.", "It's calculated as a metal, without LO–TO splitting, so if the real crystal has a gap, the top of each band of modes may be too low.", "The remaining notes are on the crystal's structure and ground state.", "The crystal lies 134 meV per atom above another structure of this formula, one from the Materials Project in space group Pnma.", "The magnetic order is undecided, since the lowest states are too close to rank with confidence.", "Against the structure on which the magnetic orders were first compared, the lowest one's relaxation strains the crystal by up to 1.4% and shifts atoms by up to 0.12 Å.", "The ground state leaves out spin–orbit coupling, which is strong on Ru, and can change or remove the moments, and with them the order and any gap."]}, "run_times": {"this_property": ["Our DFT code, r²SCAN single point, 216 runs (spin-polarised): from 29 s (20 atoms, 192 k-points) to 10 min (40 atoms, 192 k-points) on 16 vCPUs, summing to 11 h.", "phonopy, phonon spectrum and thermal properties from given force constants (20 atoms): 2 s on 4 vCPUs (AMD EPYC).", "phonopy, phonon density of states from given force constants (20 atoms): 2 s on 4 vCPUs (AMD EPYC).", "phonopy, phonon dispersion from given force constants (20 atoms): 2 s on 4 vCPUs (AMD EPYC).", "Together these used 175 vCPU-hours."]}}